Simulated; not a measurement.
{"material": "amorphous As₄₀Ge₁₈Se₄₂", "family": "infrared chalcogenide glasses", "design": {"base": "Se", "second": "Ge", "second_percent": 18, "third": "As", "third_percent": 40, "fourth": null, "fourth_percent": 0}, "nominal_atomic_percent": {"As": 40.0, "Ge": 18.0, "Se": 42.0}, "method": "One cell of this glass, which learned potentials quenched from the melt and DFT then relaxed. One cell's values scatter about the glass's. The melts were cooled under a load, which was chosen to bring six trial glasses near their measured densities. So fast a quench leaves more disorder than a real glass has, and the composition may really crystallise or unmix. VASP then calculated the cells in r²SCAN+rVV10 at one k-point, without spin. A learned potential proposes how the ions follow a strain or a field, and directions in which it slides are pinned. That can leave one cell's modulus a fifth too high. The moduli are Voigt's averages, an upper bound. Neighbours are counted within 0.4 Å of the sum of their covalent radii but not across four-membered rings, and their means are over the atoms. The mean bond length averages each kind of bond's median. The formation energy is from the elements' crystals and molecules, with no correction. The electrons' responses are plain r²SCAN's. The spectrum is of independent electrons on a finer mesh, with the empty bands raised by HSE06's shift. Tauc's line is fitted where α is 100,000 to 400,000 per cm. The index is at 1550 nm, from that spectrum alone. The index leaves out the defects' absorption, below the Tauc gap or under 0.25 eV in r²SCAN. A nearly gapless cell's index can be a fifth from the others'.", "check_against_measurements": {"summary": "Against measurements on chalcogenide films and glasses, this method's mean error, and its root-mean-square error in a change, were: density 3% low and 4% (32 cases, and 1 with no value); Young's modulus 14% low and 20% (32 cases); index 7% high and 11% (18 cases); dielectric constant κ 4% high and 24% (8 cases, and 2 with no value); Tauc gap 22% low and 29% (27 cases). Over amorphous materials of all sorts, they were 1% high and 2% for 50 bond lengths, and 1% high and 13% for 53 coordination numbers. Between like materials the Tauc gap did no better than predicting no change. There were too few cases to judge dielectric constant κ. No formation energy or thermal conductivity was compared.", "properties": {"density": {"bar": "met", "least_change_taken_as_resolved": "10%"}, "Young's modulus": {"bar": "missed, with an error in a change of 20%, against a bar of 13% and 44% for predicting no change", "least_change_taken_as_resolved": "22%"}, "refractive index": {"bar": "missed, with an error in a change of 11%, against a bar of 3.5% and 22% for predicting no change", "least_change_taken_as_resolved": "13%"}, "mean bond length": {"bar": "missed, with an error in a change of 2.7% among films, against a bar of 2% and 22% for predicting no change", "least_change_taken_as_resolved": "4%"}, "mean coordination number": {"bar": "missed, with an error in a change of 13% (15% among films), against a bar of 10% and 69% for predicting no change", "least_change_taken_as_resolved": "17%"}}, "failed": {"Tauc gap, between like materials": "an error in a change of 29%, against a bar of 9% and 24% for predicting no change"}}, "atoms_in_the_cell": {"As": 40, "Ge": 18, "Se": 42}, "density_g_per_cm3": 4.48, "youngs_modulus_gpa": 22.134, "mean_coordination": 2.74, "mean_bond_length_angstrom": 2.434, "formation_energy_ev_per_atom": -0.06, "static_dielectric_constant": 12.919, "refractive_index": 3.098, "tauc_gap_ev": 1.304, "bulk_modulus_gpa": 17.73, "shear_modulus_gpa": 8.566, "electronic_dielectric_constant": 8.834, "hse06_gap_between_levels_at_gamma_ev": 1.285, "failures": [], "structure_from_the_learned_potential": {"cubic_cell_side_angstrom": 14.108, "positions_angstrom": {"As": [[13.335, 8.899, 3.441], [11.131, 0.658, 10.847], [7.662, 1.124, 2.774], [2.222, 9.707, 9.678], [10.485, 11.553, 6.479], [10.044, 9.655, 3.21], [8.208, 12.039, 10.531], [11.259, 7.944, 12.48], [8.455, 10.09, 1.389], [1.337, 8.452, 4.519], [5.958, 4.551, 2.534], [5.853, 11.053, 13.177], [8.515, 2.681, 9.468], [11.944, 1.77, 14.087], [12.058, 4.293, 11.442], [4.294, 4.558, 10.046], [10.049, 3.934, 3.01], [10.205, 1.156, 8.508], [9.681, 12.776, 8.61], [13.848, 8.681, 1.049], [7.062, 0.579, 6.621], [6.046, 1.53, 4.582], [12.566, 5.931, 13.241], [8.739, 0.085, 11.534], [12.022, 13.028, 9.382], [13.944, 11.653, 5.502], [2.192, 9.826, 12.109], [13.198, 4.519, 3.262], [0.028, 13.991, 6.406], [10.346, 3.208, 12.848], [3.516, 11.864, 12.828], [2.075, 10.813, 4.854], [2.199, 1.019, 6.03], [0.754, 11.642, 9.211], [7.98, 3.373, 1.738], [2.786, 8.105, 2.548], [1.771, 4.648, 9.565], [1.889, 9.972, 1.207], [10.532, 5.096, 0.319], [9.129, 6.898, 13.405]], "Ge": [[7.641, 12.159, 2.643], [0.085, 5.366, 6.49], [5.079, 6.13, 6.844], [3.613, 5.968, 11.957], [0.758, 1.448, 12.404], [4.29, 10.999, 9.621], [4.842, 13.546, 6.955], [5.792, 0.672, 1.191], [4.196, 8.426, 12.19], [12.274, 6.757, 3.949], [6.845, 7.528, 4.62], [12.626, 13.133, 12.914], [4.126, 2.747, 13.708], [6.138, 3.929, 4.868], [8.195, 9.58, 4.821], [10.245, 5.529, 10.367], [12.446, 2.871, 5.052], [9.849, 11.447, 14.004]], "Se": [[6.337, 10.939, 4.332], [1.283, 6.033, 11.494], [3.177, 0.584, 8.214], [8.167, 5.826, 11.515], [6.527, 2.361, 8.153], [10.048, 2.801, 5.206], [2.921, 2.21, 11.763], [9.772, 4.428, 8.321], [11.035, 1.838, 2.177], [3.622, 1.626, 1.624], [5.824, 9.513, 10.75], [4.135, 13.012, 10.833], [9.012, 13.718, 13.854], [13.74, 10.353, 7.517], [11.126, 7.707, 10.11], [5.434, 12.408, 1.335], [14.027, 1.276, 10.275], [12.08, 11.616, 0.651], [10.087, 7.166, 3.08], [7.461, 5.64, 6.08], [6.643, 6.824, 2.373], [6.222, 1.742, 13.213], [12.286, 6.78, 6.347], [4.147, 5.106, 14.096], [0.793, 13.502, 13.621], [13.464, 3.222, 7.207], [1.124, 4.991, 4.369], [14.009, 3.011, 14.042], [5.374, 8.922, 0.089], [1.651, 11.802, 2.678], [5.14, 6.601, 9.119], [3.612, 13.523, 4.889], [4.044, 4.2, 6.015], [9.659, 10.57, 11.763], [9.723, 12.71, 4.678], [1.706, 6.379, 7.88], [9.101, 9.56, 6.974], [4.736, 8.095, 5.624], [12.965, 11.276, 10.786], [5.37, 11.299, 7.553], [13.3, 0.747, 4.319], [1.303, 6.836, 1.106]]}}, "structure_relaxed_by_dft": {"cubic_cell_side_angstrom": 14.136, "positions_angstrom": {"As": [[13.379, 8.857, 3.545], [11.234, 0.669, 10.851], [7.631, 1.131, 2.884], [2.2, 9.796, 9.656], [10.634, 11.648, 6.439], [10.15, 9.665, 3.057], [8.099, 12.233, 10.648], [10.913, 7.943, 12.601], [8.496, 10.052, 1.286], [1.407, 8.397, 4.531], [5.978, 4.584, 2.651], [5.797, 11.188, 13.199], [8.556, 2.579, 9.541], [11.917, 1.794, 14.097], [11.961, 4.349, 11.537], [4.277, 4.731, 10.094], [10.098, 3.859, 3.04], [10.227, 1.092, 8.496], [9.551, 12.806, 8.607], [13.776, 8.663, 1.12], [7.174, 0.577, 6.582], [5.97, 1.603, 4.667], [12.353, 6.034, 13.326], [8.806, 0.192, 11.632], [11.934, 13.023, 9.347], [14.057, 11.608, 5.379], [2.085, 9.973, 12.101], [13.203, 4.504, 3.278], [0.234, 13.939, 6.263], [10.251, 3.197, 12.908], [3.433, 11.996, 12.873], [2.167, 10.746, 4.85], [2.411, 0.863, 5.757], [0.713, 11.731, 9.132], [7.963, 3.377, 1.833], [2.778, 8.08, 2.471], [1.767, 4.662, 9.604], [1.809, 9.932, 1.168], [10.349, 5.091, 0.368], [8.783, 6.786, 13.447]], "Ge": [[7.772, 12.213, 2.519], [0.075, 5.322, 6.525], [5.153, 6.282, 6.877], [3.546, 6.064, 12.053], [0.745, 1.509, 12.462], [4.287, 11.069, 9.646], [5.054, 13.44, 6.889], [5.795, 0.663, 1.245], [4.071, 8.52, 12.328], [12.288, 6.721, 3.999], [6.964, 7.626, 4.615], [12.651, 13.189, 12.875], [4.169, 2.798, 13.765], [6.286, 3.986, 5.002], [8.377, 9.632, 4.737], [10.134, 5.5, 10.398], [12.51, 2.817, 5.087], [9.855, 11.467, 13.96]], "Se": [[6.582, 11.139, 4.425], [1.215, 5.985, 11.571], [3.3, 0.465, 8.002], [8.019, 5.623, 11.526], [6.529, 2.106, 8.324], [10.108, 2.725, 5.258], [2.93, 2.231, 11.835], [9.74, 4.368, 8.344], [11.025, 1.757, 2.171], [3.65, 1.694, 1.672], [5.746, 9.595, 10.904], [4.039, 13.094, 10.852], [8.984, 13.723, 13.951], [13.709, 10.411, 7.455], [10.901, 7.737, 10.233], [5.418, 12.424, 1.376], [14.11, 1.224, 10.326], [12.119, 11.58, 0.517], [10.126, 7.122, 3.073], [7.542, 5.821, 6.158], [6.662, 6.844, 2.397], [6.258, 1.725, 13.289], [12.268, 6.697, 6.399], [4.232, 5.171, 0.011], [0.732, 13.629, 13.733], [13.553, 3.147, 7.238], [1.112, 4.985, 4.399], [13.964, 3.103, 14.033], [5.305, 9.077, 0.161], [1.807, 11.769, 2.659], [5.006, 6.815, 9.137], [3.978, 13.399, 4.727], [4.169, 4.294, 6.149], [9.564, 10.66, 11.713], [10.093, 12.513, 4.418], [1.658, 6.394, 7.925], [9.459, 9.534, 6.826], [4.895, 8.277, 5.673], [13.026, 11.296, 10.733], [5.627, 11.289, 7.701], [13.364, 0.716, 4.268], [1.237, 6.838, 1.065]]}}, "run_times": ["melt and quench on a learned NEP in LAMMPS, and an anneal on PET-MAD-S 1.6, 6 runs (100 atoms): 904 to 1,420 s each on 4 vCPUs (AMD EPYC, Intel Xeon).", "r²SCAN+rVV10 relaxation in VASP, 6 runs (100 atoms): 516 to 1,320 s each on 16 vCPUs (AMD EPYC, Intel Xeon).", "r²SCAN response to a field in VASP, with no result: 74 s on 16 vCPUs (Intel Xeon).", "r²SCAN+rVV10 elastic constants in VASP, 6 runs (100 atoms): 595 to 1,187 s each on 16 vCPUs (AMD EPYC).", "HSE06 levels in VASP, 4 runs (100 atoms): 128 to 277 s each on 16 vCPUs (AMD EPYC, Intel Xeon).", "r²SCAN optical spectrum in VASP, 4 runs (100 atoms): 271 to 622 s each on 16 vCPUs (AMD EPYC).", "r²SCAN response to a field in VASP, 3 runs (100 atoms): 1,147 to 2,573 s each on 16 vCPUs (AMD EPYC).", "r²SCAN+rVV10 force constants in VASP, 3 runs (100 atoms): 450 to 625 s each on 16 vCPUs (AMD EPYC, Intel Xeon)."]}